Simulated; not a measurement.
{"formula": "Sc2HfZn2", "space_group": "Cmcm", "property": "relaxed structure and formation energy", "method": {"name": "r²SCAN", "program": "dft", "known_error": "On alloys and other crystals with few anions or none in our tests, it missed measured formation enthalpies by 0.05 eV per atom and volumes by 1.5% on average. Its competing phases and elements may have used any of our builds. Put on one zero, their energies agreed within 0.13 meV per atom in nine of ten, but about one magnetic run in fifty ended in another state."}, "notes": ["A learned potential took the relaxation's first steps, and DFT finished it. No distortion of lower symmetry was looked for, except any that an order of spins or orbitals brings, so the crystal may be unstable against one.", "The values with spin–orbit coupling rest on a further run, with no atom moved. All the others leave it out.", "The hull is built from a list of measured and predicted phases of these elements, in the same method. Most of those were relaxed by a learned potential and then loosely by DFT, which in a few left the potential's cell as it was.", "In our tests the cohesive energies of 22 transition metals missed by 0.4 eV per atom on average, and a compound carries its elements' errors in proportion.", "The states at the Fermi level are averaged over about 0.1 eV.", "A label such as Sc1 counts that element's sites, in the structure's order.", "The formation energy is relative to hcp Sc (ferromagnetic in r²SCAN, unlike the real metal; the moments lower that metal by about 40 meV per Sc atom), hcp Hf and hcp Zn.", "Our list of phases has no other structure of this formula, so none was compared."], "structure": {"cell": {"a": 3.325, "b": 24.379, "c": 4.725}, "sites": [["Sc", "4c", 0, 0.0462, 0.25], ["Sc", "4c", 0, 0.2362, 0.25], ["Hf", "4c", 0, 0.8524, 0.25], ["Zn", "4c", 0, 0.4492, 0.25], ["Zn", "4c", 0, 0.6419, 0.25]], "relaxed_in": "r²SCAN", "before_relaxation": {"source": "a calculated one from the Alexandria database", "space_group": "Cmcm", "cell": {"a": 3.325, "b": 24.53, "c": 4.758}, "sites": [["Sc", "4c", 0, 0.0461, 0.25], ["Sc", "4c", 0, 0.2362, 0.25], ["Hf", "4c", 0, 0.8516, 0.25], ["Zn", "4c", 0, 0.4488, 0.25], ["Zn", "4c", 0, 0.6414, 0.25]]}}, "values": {"formation_energy_eV_per_atom": -0.243, "energy_above_hull_meV_per_atom": 83, "cohesive_energy_eV_per_atom": 3.71, "band_gap_eV": 0.0, "states_at_fermi_level_per_eV_per_atom": 0.92, "unenhanced_sommerfeld_coefficient_mJ_per_K2_per_mol_of_atoms": 2.17, "density_g_per_cm3": 6.92, "volume_Å3_per_atom": 19.15, "magnetic_order": "none", "formation_energy_with_spin_orbit_eV_per_atom": -0.244, "band_gap_with_spin_orbit_eV": 0.0, "states_at_fermi_level_with_spin_orbit_per_eV_per_atom": 0.9, "dimensions_of_bonding": 3, "is_polar": false, "nearest_neighbours_Å": {"Sc–Zn": 2.84, "Hf–Zn": 2.89}, "neighbours": {"Sc1": "8 Zn (2 at 2.86 and 6 at 2.89 Å), 4 Sc (2 at 3.27 and 2 at 3.32 Å) and 2 Hf at 3.42 Å", "Sc2": "2 Zn at 2.84 Å, 6 Sc (4 at 2.97 and 2 at 3.32 Å) and 4 Hf (2 at 3.20 and 2 at 3.28 Å)", "Hf": "6 Zn at 2.89 Å, 6 Sc (2 at 3.20, 2 at 3.28 and 2 at 3.42 Å) and 2 Hf at 3.32 Å", "Zn1": "2 Hf at 2.89 Å, 6 Sc at 2.89 Å and 6 Zn (2 at 3.24, 2 at 3.32 and 2 at 3.42 Å)", "Zn2": "4 Sc (2 at 2.84 and 2 at 2.86 Å), 4 Hf at 2.89 Å and 4 Zn (2 at 3.24 and 2 at 3.32 Å)"}, "lowest_mixture_of_other_formulas": [{"formula": "ScZn", "space_group": "Pm-3m", "share_of_atoms": 0.8, "formation_energy_eV_per_atom": -0.407, "structure_is_from": "the Materials Project"}, {"formula": "Hf", "share_of_atoms": 0.2}], "energy_above_that_mixture_meV_per_atom": 83}, "notes_on_the_results": {"notes": ["No lower state came from starting with parallel or opposed spins."]}, "run_times": {"relaxation_and_ground_state": ["The learned potential PET-MAD, first guess at the structure, which DFT may not use (10 atoms): 8 s on 4 vCPUs (Intel Xeon).", "r²SCAN single point, 3 runs (10 atoms): from 8 s (288 k-points, light settings) to 20 s (80 k-points, spin-polarised) on 4 vCPUs (AMD EPYC), summing to 44 s.", "r²SCAN single point, 15 runs (spin-polarised, light settings): from 11 s (10 atoms, 288 k-points) to 66 s (20 atoms, 144 k-points) on 16 vCPUs (Intel Xeon), summing to 6.0 min.", "r²SCAN relaxation (10 atoms, 336 k-points, 5 steps): 16 s on 16 vCPUs (Intel Xeon).", "r²SCAN single point with band energies (10 atoms, 336 k-points, bands at 227 k-points): 8 s on 16 vCPUs (AMD EPYC).", "r²SCAN single point with density of states (10 atoms, 100 k-points, 800-point k-mesh for the density of states): 8 s on 16 vCPUs (Intel Xeon).", "r²SCAN+SOC single point with density of states (10 atoms, 100 k-points, 800-point k-mesh for the density of states): 27 s on 16 vCPUs (Intel Xeon).", "Together these used 1.9 vCPU-hours."]}}